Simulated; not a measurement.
{"formula": "Cs2GaVCl6", "space_group": "Fm-3m", "property": "effective masses", "method": {"name": "r²SCAN+U+rVV10 without spin–orbit coupling or phonons, as the bare bands' conductivity masses, averaged over each edge's carriers at 300 K", "program": "The DFT code and BoltzTraP2 26.3.1"}, "notes": ["The distance to the next band is the least at one k-point, among the states within 0.1 eV of the edge.", "The masses are averaged over magnetic domains.", "The moments are held in their order, which a real crystal may have lost at 300 K. Another order, even of nearly the same energy, can halve or double a heavy mass.", "Values are capped at 50 mₑ. A heavier mass is only rough, and the interpolation's noise can make it far too light.", "These masses can depend strongly on the U, and with the same U two codes differed by a quarter in one of our tests. Real carriers in such a crystal may hop as small polarons, which are left out.", "The remaining notes are on the crystal's structure and ground state.", "In our tests on five chlorides and bromides, the gap in r²SCAN with a U was up to 1.5 eV too narrow.", "r²SCAN+U+rVV10 can choose the wrong magnetic order, or give one to a crystal that really has none."], "caution": "Some of these results are doubtful; see the notes after them.", "structure": {"cell": {"a": 10.442}, "sites": [["Cs", "8c", 0.25, 0.25, 0.25], ["Ga", "4a", 0, 0, 0], ["V", "4b", 0.5, 0.5, 0.5], ["Cl", "24e", 0.2703, 0, 0]], "relaxed_in": "r²SCAN+U+rVV10 (U = 1 eV on V)", "starting_structure": "a calculated one from the Alexandria database"}, "values": {"electron_mass_mₑ": "over 50", "electron_density_of_states_mass_mₑ": 13, "effective_density_of_conduction_states_at_300_K_per_cm3": 1.1e+21, "distance_to_the_next_conduction_band_of_its_spin_eV": 1.14, "hole_mass_mₑ": 0.64, "hole_density_of_states_mass_mₑ": 1.3, "effective_density_of_valence_states_at_300_K_per_cm3": 3.6e+19, "distance_to_the_next_valence_band_of_its_spin_eV": 0.35}, "ground_state": {"method": "r²SCAN+U+rVV10", "program": "dft", "energy_above_hull_meV_per_atom": 126, "magnetic_order": "antiferromagnetic"}, "notes_on_the_results": {"notes": ["Electrons: 50 mₑ in all directions. Their density-of-states mass, with all bands and valleys, is 12.7 mₑ. At the edge's own wavevector, the next band of its spin lies 1.14 eV higher. Among the states within 0.1 eV of the edge, that vertical distance is no smaller.", "HSE06 puts a band edge in another valley, so the masses may differ from these.", "The gap of these bands, 1.18 eV, is well under HSE06's, 2.04, but HSE06 can overstate the gaps of such compounds, so either may be the nearer.", "The magnetic cell is twice as large as the crystal's primitive cell. That folds the bands, so the next band can be the same one, brought from another wavevector."], "on_the_method": {"known_error": "We have no test on magnets or on bands as narrow as its electrons', whose masses depend strongly on the functional and the U, and whose real carriers often hop as small polarons."}}, "run_times": {"this_property": ["r²SCAN+U+rVV10 single point with band energies, 6 runs (20 atoms, 64 k-points, spin-polarised): from 21 s (bands at 5 k-points) to 3.3 min (bands at 320 k-points) on 16 vCPUs, summing to 10 min.", "BoltzTraP2, band interpolation and Boltzmann transport (20 atoms, 6 bands, 507 irreducible k-points): 13 s on 4 vCPUs (AMD EPYC).", "Together these used 2.7 vCPU-hours."]}}